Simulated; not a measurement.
{"formula": "Mg3PdIn3", "space_group": "P6_3/mmc", "property": "orbital make-up of the electronic states", "method": {"name": "r²SCAN, with Löwdin's projections of the states", "program": "our DFT code", "known_error": "In our tests on 61 crystals, our DFT code and VASP agreed within 0.05 eV on a centre and 1 point on a share nine times in ten, but another choice of orbitals often changes a share by 10 to 60% of itself, and typically moves a centre by 0.1 eV, or by 0.3 for an early metal's d and 0.7 for a metal's p."}, "notes": ["Our DFT code projects the states on free atoms' orbitals, made orthogonal by Löwdin's method, and our own script averages over energy, so counts and shares are approximate.", "A shell's centre is the mean energy of the middle 80% of its filled states, over all its element's atoms, and its marks are the means around their 10% and 90% points. Its count includes its share of the bonds, so a formally empty shell has one too.", "Energies are from the Fermi level, and states are counted down to −12 eV, or −17 for In 5s and In 5p. A shell may have gaps between its marks, so its centre is a mean and needn't be a level. Weight in a distant band can pull a mark far out, and the centre too.", "Densities of states are of both spins, and are converged to about 5%, except beside narrow peaks and in dips. Those at the Fermi level are averaged over about 0.1 eV, so beside a steep edge they take in its tail.", "The rest of the states lies in shells that aren't named, such as most elements' outer s, or in no orbital, as between the atoms. Most metals' empty p shells aren't projected on, so their neighbours' counts and shares take in part of that weight.", "These states are calculated without spin–orbit coupling, which would split In 5p."], "structure": {"cell": {"a": 8.75, "c": 4.488}, "sites": [["Mg", "6h", 0.556, 0.112, 0.25], ["Pd", "2c", "1/3", "2/3", 0.25], ["In", "6h", 0.1466, 0.2932, 0.25]], "relaxed_in": "r²SCAN", "starting_structure": "a calculated one from the Alexandria database"}, "values": {"filled_shells": {"Pd 4d": {"electrons_per_atom": 9.5, "centre_eV": -3.7, "lower_mark_eV": -4.6, "upper_mark_eV": -2.6}, "In 5s": {"electrons_per_atom": 1.3, "centre_eV": -5.41, "lower_mark_eV": -8.3, "upper_mark_eV": -1.5}, "In 5p": {"electrons_per_atom": 2.4, "centre_eV": -3.06, "lower_mark_eV": -6.9, "upper_mark_eV": -0.6}}, "states_at_the_fermi_level_per_eV_per_atom": 0.31, "mean_states_per_eV_per_atom_in_ranges_from_the_fermi_level": {"−1.5 to 0 eV": 0.33, "−0.3 to 0 eV": 0.31, "0 to 0.3 eV": 0.31, "0 to 1.5 eV": 0.36}, "shares_at_the_fermi_level_percent": {"In 5p": 54, "In 5s": 14, "Pd 4d": 5, "the rest": 27}, "states_at_the_fermi_level_per_eV_per_atom_of_its_element": {"Pd 4d": 0.12, "In 5s": 0.1, "In 5p": 0.39}}, "ground_state": {"method": "r²SCAN", "program": "our DFT code", "energy_above_hull_meV_per_atom": 64, "magnetic_order": "none"}, "notes_on_the_results": {"notes": ["Within 1.5 eV of the Fermi level the density of states, per eV and atom and averaged over about 0.1 eV, is highest (0.42) at the upper end of that range. Within 1.5 eV of the Fermi level it is lowest (0.28) at −1.25 eV."]}, "run_times": {"this_property": ["Our DFT code, r²SCAN single point with density of states (14 atoms, 200 k-points, 1,215-point k-mesh for the density of states): 25 s on 16 vCPUs (Intel Xeon)."]}}